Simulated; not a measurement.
{"formula": "CuMg2GaS4", "space_group": "I-42m", "property": "doping limits", "method": {"name": "r²SCAN supercells of the charged native defects, at one k-point, corrected for their size, and set against HSE06's band edges", "program": "VASP 6.6.1, with our DFT code for the band edges and the permittivity, and pydefect 0.10.1 for the correction", "known_error": "Where two crystals' limits differed by 0.75 eV or more, the one with the lower value had reached the higher measured carrier density in 26 of 26 p-type pairs, mostly against three oxides, and 36 of 47 n-type ones, and in wide gaps the limits can be too hopeful by 0.7 eV or more."}, "notes": ["The limits are from vacancies of Cu, Mg, Ga and S; interstitial Cu, Mg, Ga and S; the antisites S on Cu, S on Mg, S on Ga, Cu on S, Mg on S, Mg on Cu, Ga on S, Ga on Cu, Ga on Mg, Cu on Mg, Cu on Ga and Mg on Ga. Net charges are in brackets, with any spin. With its electrons paired, each is taken at its usual charges, or, if it has none, at growing charges of both signs, up to one that is too great for it, and beyond 4 only as far as its ions' full charges lead. Unpaired electrons are tried where one of those states has a level for them. A listed state needn't be the defect's stable one anywhere in the gap, and at a high charge may include carriers that the host traps beside it. The supercell has 48 atoms, and its images lie 10.3 Å apart. There, at one mean-value k-point, away from Γ, VASP relaxed 88 defect structures with PBEsol, and then, with r²SCAN, each defect's best at each charge that it held. A relaxation stops, often at its first step in the second functional, once it is predicted to gain under 4 meV more in the first or 8 meV in the second, and that gain is counted. One that runs out of steps may have up to 50 meV left. The size correction (after Kumagai and Oba) uses a static permittivity of 7.5 to 7.7 by axis.", "A limit is the Fermi level at which the first of these native defects costs nothing, and says nothing of whether a dopant dissolves or is shallow.", "The remaining notes are on the crystal's structure and ground state.", "r²SCAN puts Cu's and Ag's filled d levels too high, so such a compound's gap is typically 0.6 to 1.1 eV too narrow, and can close."], "values": {"host_band_gap_eV": 2.96, "p_type_limit_above_valence_band_eV": 0.73, "n_type_limit_below_conduction_band_eV": 0.83, "growth_for_these_limits": "the best for each doping"}, "structure": {"cell": {"a": 5.494, "c": 10.919}, "sites": [["Cu", "2a", 0, 0, 0], ["Mg", "4d", 0, 0.5, 0.25], ["Ga", "2b", 0, 0, 0.5], ["S", "8i", 0.2464, 0.2464, 0.384]], "relaxed_in": "r²SCAN", "starting_structure": "a calculated one, made by putting other elements into a structure from the Materials Project or the Crystallography Open Database and relaxing it with the learned potential PET-OMat"}, "ground_state": {"method": "r²SCAN", "program": "our DFT code", "energy_above_hull_meV_per_atom": 38, "magnetic_order": "none"}, "notes_on_the_results": {"notes": ["Aligned by the mean electrostatic potential, HSE06's valence-band top lies 0.77 eV below r²SCAN's, and its conduction-band bottom 0.13 eV above r²SCAN's, whose gap is 2.06 eV with the supercell's settings. HSE06 can make a gap this wide too narrow, and both limits too hopeful. In our tests the limits were up to 0.7 eV too hopeful in main-group oxides and nitrides, and the gaps fell shortest in salts, while those of titanates and a tantalate were about right. The chemical potentials are bounded by the crystal's competing phases, calculated in our DFT code with r²SCAN at 0 K. Any lower form of its own formula is ignored. These energies put the crystal 38 meV per atom above its competing phases of other formulas, so it is taken as level with them, which narrows the chemical potentials' range or fixes them.", "p-type limit: 0.73 eV, counted from the valence-band top into the gap. With the Fermi level there, Ga on Mg (+) costs nothing. This is with chemical potentials, counted from the elements at 0 K, of −0.66 eV for Cu, −3.35 eV for Mg, −2.19 eV for Ga and 0.00 eV for S, in equilibrium with elemental S, solid MgS from the Materials Project, solid CuGaS₂ from the Materials Project and solid Cu₂GaS₃ from Alexandria. The limit depends on how stable solid Cu₂GaS₃ really is, for which only a predicted structure was used.", "In that growth, with the Fermi level at the valence-band top, the formation energies, in the order in which the donors would pin it, are −0.73 eV for Ga on Mg (+), −0.68 eV for Mg on Cu (+), −0.40 eV for Ga on Cu (2+), 0.55 eV for interstitial Cu (+), 1.15 eV for S on Mg (2+), 1.23 eV for interstitial Mg (2+), 2.01 eV for interstitial Ga (3+), 1.82 eV for the S vacancy (2+), 3.26 eV for Cu on S (3+), 4.77 eV for Mg on S (4+), 1.24 eV for S on Cu (+), 1.28 eV for S on Mg (+, spin 1/2), 1.31 eV for Ga on Cu (+, spin 1/2), 4.36 eV for Ga on S (3+), 2.91 eV for interstitial Ga (2+, spin 1/2), 5.17 eV for Mg on S (3+, spin 1/2), 1.74 eV for S on Ga (+), 4.19 eV for Cu on S (2+, spin 1/2), 4.35 eV for Mg on S (2+), 4.66 eV for Ga on S (2+, spin 1/2), 3.10 eV for interstitial Mg (+, spin 1/2), 3.45 eV for the S vacancy (+, spin 1/2), 3.59 eV for Cu on S (+), 3.73 eV for interstitial Ga (+), 5.29 eV for Ga on S (+) and 6.11 eV for Mg on S (+, spin 1/2). Where a defect costs more at a greater charge, by these energies it never takes that charge with the Fermi level in the gap. Ga on Mg (+) has 4 S at 2.32 Å, where Mg had 4 S at 2.43 Å.", "n-type limit: 0.83 eV, counted from the conduction-band bottom into the gap. With the Fermi level there, the Cu vacancy (−) and Cu on Mg (−) cost nothing. This is with chemical potentials, counted from the elements at 0 K, of −0.03 eV for Cu, −2.11 eV for Mg, −0.32 eV for Ga and −1.25 eV for S, in equilibrium with solid MgS from the Materials Project, solid CuGaS₂ from the Materials Project and solid Cu₃Ga from the Materials Project.", "In that growth, with the Fermi level at the conduction-band bottom, the formation energies, in the order in which the acceptors would pin it, are −0.83 eV for the Cu vacancy (−), −0.83 eV for Cu on Mg (−), −0.64 eV for Mg on Ga (−), −0.71 eV for the Mg vacancy (2−), −0.40 eV for Cu on Ga (2−), 0.83 eV for the Ga vacancy (3−), 0.44 eV for Cu on Ga (−, spin 1/2), 0.70 eV for the Mg vacancy (−, spin 1/2), 1.41 eV for the Ga vacancy (2−, spin 1/2), 1.77 eV for interstitial S (2−), 0.93 eV for Ga on Mg (−), 1.94 eV for S on Mg (2−), 3.38 eV for the S vacancy (3−, spin 1/2), 2.26 eV for the S vacancy (2−), 3.88 eV for Cu on S (3−), 4.57 eV for Ga on S (3−), 3.31 eV for Ga on S (2−, spin 1/2), 3.67 eV for Cu on S (2−, spin 1/2), 2.26 eV for the S vacancy (−, spin 1/2), 2.40 eV for interstitial S (−, spin 1/2), 5.03 eV for Mg on S (2−), 2.89 eV for Cu on S (−), 3.00 eV for Ga on S (−), 3.02 eV for S on Mg (−, spin 1/2) and 5.17 eV for Mg on S (−, spin 1/2). Where a defect costs more at a greater charge, by these energies it never takes that charge with the Fermi level in the gap. For S on Mg (4−) and Mg on S (4−) there is only a rough estimate from PBEsol, by which each would pin the Fermi level later. Around the Cu vacancy (−), its 4 nearest S (at first 2.34 Å away) move about 0.05 Å outwards.", "S on Cu (3+), S on Cu (2+), S on Mg (4+), S on Mg (3+), S on Ga (3+), S on Ga (2+), Ga on S (5+) and Ga on S (4+) are left out, since each doesn't hold that charge here, and takes electrons from the valence band or from distant atoms. Whether a defect holds a charge was tested only in PBEsol or r²SCAN, so a state that is left out might be held with the Fermi level between r²SCAN's band edge and HSE06's. The p-type limit lies beyond r²SCAN's own band edge, so such a state could pin the Fermi level sooner. A hole or an electron in a wide orbital that is made of a band's own states is taken to move with that band's edge from r²SCAN to HSE06. The formation energies above include that change, which is 0.77 eV for Cu on S (2+, spin 1/2) and 0.13 eV for Cu on S (2−, spin 1/2)."]}, "run_times": {"this_property": ["Our DFT code, r²SCAN single point (8 atoms, 75 k-points): 9 s on 4 vCPUs (Intel Xeon Platinum 8124M).", "Our DFT code, HSE06 single point with band energies (8 atoms, 75 k-points, bands at 2 k-points): 36 s on 16 vCPUs (AMD EPYC).", "Our DFT code, r²SCAN single point with band energies (8 atoms, 147 k-points, bands at 4 k-points): 6 s on 4 vCPUs (Intel Xeon 6975P-C).", "Our DFT code, r²SCAN DFPT Γ-point phonons, permittivity and Born charges with their ground state (8 atoms, 5×5×5 k-mesh, further k-points of its own for the field's response): 28 s on 16 vCPUs (AMD EPYC).", "pydefect, finite-size charge corrections, 139 runs: 2 to 4 s each on 4 vCPUs (AMD EPYC), summing to 6.5 min.", "Its runs, timed or not, include those on the perfect crystal, and any on an element, but not those behind its hull of competing phases."]}}